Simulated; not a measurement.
{"formula": "K4NaNi3F12", "space_group": "Im-3m", "property": "electric field gradients and quadrupole couplings", "method": {"name": "r²SCAN+U (U = 2.4 eV on Ni)", "program": "our DFT code", "known_error": "In our tests on 74 crystals, none a known magnet or with a U, 83 quadrupole couplings lay typically 10% from the measured ones, but small ones can be far off, and in four salts with nearly degenerate d orbitals Fe's Mössbauer splittings were mostly 1.6 to 3 times too large."}, "notes": ["The gradients are for atoms at rest. Vzz is the tensor's principal value of largest size. A coupling is the size of eQVzz/h, for the isotope's tabulated quadrupole moment Q (Stone, IAEA, INDC(NDS)-0833, 2021). A site's number counts its element's sites in the structure's order.", "The gradient at Ni is less sure than the known error says. In our repeats of gradients over 0.3 × 10²¹ V/m² that passed our other checks, our DFT code's and VASP's sizes differed by over a quarter at 17 of 48 sites of Ni and 12 of 44 of Ir, against 4% of all others.", "The remaining notes are on the crystal's structure and ground state.", "A non-collinear magnetic order, of which none was calculated, may be lower.", "r²SCAN+U can choose the wrong magnetic order, or give one to a crystal that really has none."], "caution": "Some of these results are doubtful; see the notes after them.", "structure": {"cell": {"a": 8.078}, "sites": [["K", "8c", 0.25, 0.25, 0.25], ["Na", "2a", 0, 0, 0], ["Ni", "6b", 0, 0.5, 0.5], ["F", "12d", 0.25, 0, 0.5], ["F", "12e", 0.2684, 0, 0]], "relaxed_in": "r²SCAN+U (U = 2.4 eV on Ni)", "starting_structure": "a calculated one from the Alexandria database"}, "values": {"sites": {"K": {"Vzz_1e21_V_per_m2": -0.17, "asymmetry": 0.51, "Vzz_axis": "along ⟨110⟩ (towards a neighbouring F)", "isotope": "39K", "quadrupole_coupling_size_MHz": 0.251, "highest_NQR_line_MHz": 0.131}, "Na": {"Vzz_1e21_V_per_m2": 0.29, "asymmetry": 0.0, "isotope": "23Na", "quadrupole_coupling_size_MHz": 0.721, "highest_NQR_line_MHz": 0.361}, "Ni": {"Vzz_1e21_V_per_m2": -5.71, "asymmetry": 0.0, "isotope": "61Ni", "quadrupole_coupling_size_MHz": 22.4, "highest_NQR_line_MHz": 11.2}, "F1": {"Vzz_1e21_V_per_m2": 13.9, "asymmetry": 0.0}, "F2": {"Vzz_1e21_V_per_m2": 10.5, "asymmetry": 0.01}}}, "ground_state": {"method": "r²SCAN+U", "program": "our DFT code", "energy_above_hull_meV_per_atom": 19, "magnetic_order": "antiferromagnetic"}, "notes_on_the_results": {"notes": ["At K, a coarser mesh of k-points changes the gradient by 6%.", "At Na, Ni, F1 and F2, a coarser mesh of k-points may change the gradient by up to a quarter, or by 0.04 × 10²¹ V/m² where it is small.", "The gradients are those of the magnetic state, whose order, uneven filling of the orbitals or slight distortion can give a site a gradient or an asymmetry that the structure's symmetry forbids. Where it makes a site's atoms differ, the largest is given. Vzz runs from −5.71 to +4.96 at Ni, from +10.9 to +13.9 at F1 and from +10.1 to +10.5 at F2. An NQR line leaves out the hyperfine field of that order, which would split it.", "The remaining notes are on the crystal's structure and ground state.", "In its magnetic order, a distortion strains the crystal by up to 0.9% and shifts atoms by up to 0.01 Å, which is averaged out in the structure that is given.", "The electrons with a U may settle in several states, and this is the lowest that a search found in this cell.", "The ground state's Fermi level lies about 0.2 eV below a gap of about 3.2 eV, with 2 holes between them for every 40 atoms. A functional without exact exchange, or a high symmetry, can spread out a carrier that the real crystal traps.", "The crystal comes out as a metal with its U, which suits insulators: a U favours moments, and an order of charges or orbitals that would open a gap can be missed."]}, "run_times": {"this_property": ["Our DFT code, r²SCAN+U single point with electric field gradients, 2 runs (40 atoms, spin-polarised): 45 s (200 k-points) and 55 s (5×5×5 k-mesh) on 16 vCPUs (Intel Xeon)."]}}